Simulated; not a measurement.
{"formula": "Nd3MnBi5", "space_group": "P6_3/mcm", "property": "magnetic ground state among collinear orders", "method": {"name": "r²SCAN+rVV10", "program": "our DFT code", "known_error": "On metals of V to Ni other than oxides and halides in our tests, it told rightly whether a magnet has a net moment or is an antiferromagnet in 82 of 96, made strong magnets' net moments 14% too large on average, and gave moments to 13 of 22 that have no magnetic order. Its competing phases and elements may have used any of our builds. Put on one zero, their energies agreed within 0.13 meV per atom in nine of ten, but about one magnetic run in fifty ended in another state."}, "notes": ["The moments are spins alone, and a site's is that within a sphere whose radius is about 0.4 of its atom's shortest bond.", "A label such as Bi1 counts that element's sites, in the structure's order.", "The values with spin–orbit coupling rest on a further run, with no atom moved and the spins started along c. All the others leave it out. That run, and the one without it on the same k-points, are VASP's in r²SCAN, since our DFT code can't add it with our PAW files that hold 4f electrons in the core. VASP's hold them there too.", "The polarisation is averaged over about 0.1 eV.", "Moments that are too large can reverse the polarisation's sign, as they do in iron.", "Nd is calculated as trivalent, with its 4f electrons held in the core, so their moment and levels are left out. Its PAW file is pslibrary's, regenerated with an added f projector that was set by agreement with VASP.", "In our tests, without rVV10, r²SCAN made most magnetic metals' net moments too large, a few by over half. A weak moment can be several times too large, and even a large one may not be real.", "The ground state's values with spin–orbit coupling are our DFT code's without it, plus the changes that VASP finds in r²SCAN, since our DFT code can't add it with our PAW files that hold 4f electrons in the core."], "caution": "Some of these results are doubtful; see the notes after them.", "values": {"magnetic_order_without_4f_moments": "ferromagnetic", "kind_of_order_is_decided_in_this_method": true, "net_moment_without_4f_moments_μB_per_formula_unit": 3.87, "magnetisation_without_4f_moments_T": 0.17, "site_moments_without_4f_moments_μB": {"Mn": 4.16, "Bi1": -0.05, "Bi2": -0.06}, "spin_polarisation_at_fermi_level_percent_without_4f_moments": 30, "with_spin_orbit": {"sizes_of_spin_moments_without_4f_moments_μB": {"Mn": 4.2}, "net_spin_moment_without_4f_moments_μB_per_formula_unit": 4.07}, "without_it_on_the_same_k_points": {"sizes_of_spin_moments_without_4f_moments_μB": {"Mn": 4.16}, "net_spin_moment_without_4f_moments_μB_per_formula_unit": 3.83}, "list_of_orders": [{"order": "parallel spins", "energy_meV_per_magnetic_atom": 0}, {"order": "spins opposed in none of the Mn–Mn pairs at 3.23 Å and 1/3 at 9.60 Å", "energy_meV_per_magnetic_atom": 16.5}, {"order": "spins opposed in half of the Mn–Mn pairs at 3.23 Å and 2/3 at 9.60 Å", "energy_meV_per_magnetic_atom": 32}, {"order": "spins opposed in all of the Mn–Mn pairs at 3.23 Å and none at 9.60 Å", "energy_meV_per_magnetic_atom": 33}]}, "structure": {"cell": {"a": 9.62, "c": 6.438}, "sites": [["Nd", "6g", 0.3787, 0, 0.25], ["Mn", "2b", 0, 0, 0], ["Bi", "4d", "1/3", "2/3", 0], ["Bi", "6g", 0.7431, 0, 0.25]], "relaxed_in": "r²SCAN+rVV10", "starting_structure": "a measured one from the Crystallography Open Database"}, "ground_state": {"method": "r²SCAN+rVV10", "program": "our DFT code", "energy_above_hull_meV_per_atom": 76}, "notes_on_the_results": {"notes": ["By their coarse meshes of k-points, the list's energies can be several meV off.", "This is the lowest state found from seven collinear starts. The list's distances and energies, per Mn, are from rougher runs with fewer k-points, on the structure relaxed from parallel spins. With the two compared states relaxed and with the full k-points, the best other state of short period (spins opposed in all of the pairs at 3.23 Å and none at 9.60 Å) lies 40 meV per Mn higher. An order that turns over less often, as with two layers up and two down, or unevenly, as with one spin in four, lies closer to parallel spins, at +14.4 meV per Mn with the full k-points, but isn't counted as the best other state. At least one more order whose period is longer than the shortest in its direction lies closer too, and isn't counted either. The list leaves out further states, from +36 up.", "Spin–orbit coupling takes the ground state's density of states at the Fermi level from 0.37 to 0.45 per eV per atom."]}}